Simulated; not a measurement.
{"formula": "CaLaFeO4", "space_group": "C222_1", "property": "magnetocrystalline anisotropy and orbital moments", "method": {"name": "r²SCAN with spin–orbit coupling, in the projected form, by second variation, without the spins' canting", "program": "dft", "known_error": "On insulators with first-row d³ or high-spin d⁵ ions in our tests, it missed the measured anisotropy by up to 0.35 meV per magnetic atom. On eight of those in the DFT code, second variation missed by up to 0.13 meV, which was half of that crystal's measured value, and gave the wrong sign for one with a tiny anisotropy. r²SCAN has no unique form for spins that can tilt. On 60 random magnets with small cells, in the DFT code but with older PAW data and coarser k-meshes, the spin–orbit part in its multicollinear form, which we trust less, differed from the projected form's by a median of 21%, and had the other sign for 6."}, "notes": ["These values belong to the calculated collinear order, which may well not be the real one, and another order would have others.", "In the calculated order, spins are opposed in all of the Fe–Fe pairs at 3.83 Å and in none at 5.42 Å. The real crystal's pattern can be another.", "The anisotropy is for 0 K, and includes the dipolar energy. We haven't tested the orbital moments against measurements.", "An element's sites are numbered as they come in the structure.", "The remaining notes are on the crystal's structure and ground state.", "In our tests on oxides, the gap in r²SCAN with a U missed measured ones by 0.5 eV on average, and was about as often too wide as too narrow.", "r²SCAN+U can choose the wrong magnetic order, or give one to a crystal that really has none."], "structure": {"cell": {"a": 5.417, "b": 12.479, "c": 5.417}, "sites": [["Ca", "4b", 0, 0.1033, 0.25], ["La", "4b", 0, 0.3913, 0.25], ["Fe", "4b", 0, 0.7544, 0.25], ["O", "4b", 0, 0.5784, 0.25], ["O", "4b", 0, 0.9196, 0.25], ["O", "8c", 0.2149, 0.2438, 0.4641]], "relaxed_in": "r²SCAN+U (U = 2.5 eV on Fe)", "starting_structure": "a calculated one from the Materials Project"}, "values": {"anisotropy_constant_MJ_per_m3": 0.1, "anisotropy_energy_meV_per_magnetic_atom": 0.059, "easy_axis": "b", "hard_axis": "a", "direction_is_clear_of_the_known_error": false, "orbital_moments_μB": {"spins along b": {"Fe": 0.017}, "spins along c": {"Fe": 0.017}}}, "ground_state": {"method": "r²SCAN+U", "program": "dft", "energy_above_hull_meV_per_atom": 66, "magnetic_order": "antiferromagnetic"}, "notes_on_the_results": {"notes": ["Spin–orbit coupling is added to the collinear state by second variation. In r²SCAN the spin moments within atomic spheres are Fe ±3.74, O1 ±0.08, O2 ±0.13 μB. This calculation leaves out the U, so its moments and gap differ from the ground state's. Without spin–orbit coupling, and on a rough k-mesh, the gap is about 1.6 eV.", "The easiest direction comes out as b. Spins along c cost 0.059 meV per magnetic atom more, and along a, the hardest, 0.076. The barrier between the first two is K = 0.103 MJ/m³, to within about 0.003 from the k-points and their smearing. In our tests on insulators semilocal functionals have missed by as much as this K, so which direction is easiest is in some doubt.", "In meV per magnetic atom, the energy along c less that along b is made of +0.015 from spin–orbit coupling in second variation and +0.043 from the dipolar fields between the atoms (without a sample's shape). Half the change in each element's spin–orbit energy is Ca +0.002, La +0.011, Fe −0.008, O +0.007. That splits what two elements cause together equally between them, and would add up to the first part if second order were exact.", "Orbital moments are means over a site's atoms, projected on orthogonalised (Löwdin) atomic orbitals, in second variation, and positive where parallel to the atom's spin.", "The dipolar part is summed over the spin density of the run without spin–orbit coupling. It leaves out each atom's field on itself, taking an atom to be all the points that lie nearest to it. With touching spheres as the atoms, it would be +0.055 meV per magnetic atom, in place of +0.043.", "In its projected form, r²SCAN sees the spin density only along the direction that is being tested, so a tilt of the spins away from that direction has no exchange field. Symmetry lets the spins cant when they lie along some of these directions. The projected form leaves out the energy of that canting, which can exceed the whole anisotropy, and reverse its sign. Second variation in the multicollinear form, which includes canting but can also give an ion a false anisotropy, above all one of spin ½, would make the whole energy along c less that along b −0.087 meV per magnetic atom, in place of +0.059, and c the easiest direction.", "The finest k-mesh has 600 points, with a smearing of 0.05 eV. The directions are compared by their free energies at that smearing. The PAW data and the cutoff, of 594 eV, are the defaults of the DFT code."]}, "run_times": {"this_property": ["r²SCAN single point (14 atoms, 75 k-points, spin-polarised): 78 s on 4 vCPUs (Intel Xeon).", "NumPy and SciPy, dipolar sum over the spin density: 21 s on 4 vCPUs (Intel Xeon).", "r²SCAN single point with force-theorem magnetic anisotropy, continued from the converged state, 2 runs (14 atoms, 75 k-points, 600-point k-mesh for the non-self-consistent bands, spin-polarised): 14 to 16 min each on 4 vCPUs (Intel Xeon).", "Together these used 2.1 vCPU-hours."]}}